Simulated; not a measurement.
{"conductor": "TiN (rock salt)", "boundary": "Σ21 (541)[-111] symmetric tilt boundary", "disorientation_deg": 21.8, "series": ["The resistance of grain boundaries in TiN (rock salt): symmetric tilt about [-111]", "The resistance of the Σ21 (541)[-111] symmetric tilt boundary in cubic conductors"], "method": "Landauer transmission at zero bias between two semi-infinite perfect crystals, from plane-wave PAW DFT in our DFT code, in r²SCAN, PBEsol and LAK (the meta-GGA of Lebeda, Aschebrock and Kümmel), all on one structure. The junction's potential comes from a slab of 294 atoms, with about 15 Å or more of each crystal, k-points that span 57 Å or more, Fermi–Dirac occupations at 300 K and no search for lower electronic states. Each crystal's potential comes from a bulk run of its own. The plane waves fade out smoothly around 510 eV in r²SCAN, 480 eV in PBEsol and 570 eV in LAK. The conductance per area, G, is averaged over the electrons' energies at 300 K, with the atoms at rest, and is summed over 253 inequivalent k-points in r²SCAN, which the program refined. With G₁ and G₂ the perfect crystals' ballistic conductances, the specific resistance is 1/G − (1/G₁ + 1/G₂)/2, a formula that takes the arriving electrons' directions to be randomised. 1 fΩ m² is 10⁻¹⁵ Ω m². In r²SCAN, PBEsol and LAK we left out the program's second self-consistent run, at 300 K and on refined k-points.", "structure_found_by": "The clean boundary is flat, ordered and at 0 K. 1,336 trials on interatomic potentials, ranked by the learned potential PET-MAD, proposed its forms, at the crystal's own composition. r²SCAN relaxed the best in a periodic bicrystal, whose boundaries are about 13 Å apart, and this is the lowest that ended soundly, or the simplest that ties with it. It was then set between two perfect crystals at r²SCAN's lattice, which were held at the offset of that bicrystal's grains, and r²SCAN relaxed the 18 Å between them again, in a slab with about 7 Å or more of each.", "tests": "On 15 ordered grain boundaries in 11 conductors, 25 Å of each crystal in the slab changed the resistance by at most 0.5%. Relaxing a region about 10 Å thicker around each of those boundaries changed its resistance by at most 2%. As a second code, SIESTA with TBtrans repeated 200 of our smaller ordered boundaries in PBEsol, on the same structures and by the same formula. Of those, 95 had a guest, and 183 were drawn at random. It gave no result on 2 more. Our DFT code's whole resistance differed from SIESTA's by a median 1.3%, and by at most 20%.", "lab_check": "We found no usable measurement of the resistance of a boundary or fault in such a compound. On elemental metals' clean boundaries this method missed its lab check, as in earlier studies, since real polycrystals resisted up to several times as much.", "doubts": ["Some of these results are doubtful; see the notes after them."], "results": {"r²SCAN": {"specific_resistance_fOhm_m2": 0.797, "conductance_per_fOhm_m2": 0.6309, "perfect_crystal's_ballistic_conductance_per_fOhm_m2": 1.27, "percent_of_channels_reflected": 50.3, "program's_estimate_of_the_k_sum's_error_in_the_conductance_percent": 0.5}, "PBEsol": {"specific_resistance_fOhm_m2": 0.788, "conductance_per_fOhm_m2": 0.634, "perfect_crystal's_ballistic_conductance_per_fOhm_m2": 1.27, "percent_of_channels_reflected": 49.9, "program's_estimate_of_the_k_sum's_error_in_the_conductance_percent": 0.6}, "LAK": {"specific_resistance_fOhm_m2": 0.797, "conductance_per_fOhm_m2": 0.6312, "perfect_crystal's_ballistic_conductance_per_fOhm_m2": 1.27, "percent_of_channels_reflected": 50.3, "program's_estimate_of_the_k_sum's_error_in_the_conductance_percent": 0.5}}, "range_across_methods_as_percent_of_their_mean": 1.2, "resistivity_that_one_such_boundary_across_a_line_every_10_nm_would_add_uOhm_cm": {"r²SCAN": 7.97, "PBEsol": 7.88, "LAK": 7.97}, "copper_calculated_likewise": {"boundary": "Σ5 (210)[001] symmetric tilt boundary", "specific_resistance_fOhm_m2": {"r²SCAN": 0.142, "PBEsol": 0.14, "LAK": 0.146}, "this_boundary's_over_that": {"r²SCAN": 5.6, "PBEsol": 5.6, "LAK": 5.5}}, "the_boundary": {"about": "In r²SCAN, for the clean boundary in the periodic bicrystal. A bond joins unlike atoms within 2.64 Å. An atom is disturbed if its neighbours lie, as a root mean square, over a tenth of the shortest bond from their places in either grain.", "lattice_constants_A": [4.232, 4.232, 4.232], "energy_J_m2": 2.401, "excess_volume_A3_per_A2": 0.48, "repeat's_area_A2": 58.0, "the_boundary's_plane_is": "no mirror or glide plane", "disturbed_atoms_per_nm2": 55.1, "net_bonds_missing_per_nm2": 15.5, "shortest_distances_A": {"bicrystal": {"N–N": 2.57, "N–Ti": 1.92, "Ti–Ti": 2.61}, "bulk": {"N–N": 2.99, "N–Ti": 2.12, "Ti–Ti": 2.99}}}, "its_electrons": {"method": "r²SCAN", "percent_reflected_at_0.15_eV_below_the_Fermi_level_at_it_and_0.15_eV_above": [51, 50, 50], "least_and_most_Bader_charge_e": {"between_the_crystals": {"N": [-1.88, -1.56], "Ti": [1.38, 1.91]}, "in_the_lower_crystal": {"N": -1.83, "Ti": 1.83}}}, "structure": {"repeat_in_the_plane_A": [[7.3304, 0.0, 0.0], [0.0, 7.9177, 0.0]], "lower_crystal": {"fills_the_heights_below_A": 3.301, "vectors_A": [[-7.3304, 0.0, 0.0], [0.0, -7.9177, 0.0], [-2.4434, 1.6966, 0.3265]], "atoms_A": [["Ti", 3.652, 3.977, 6.403], ["N", 4.874, 5.108, 9.669]]}, "atoms_between_A": [["N", 7.314, 4.542, 3.459], ["Ti", 3.652, 4.54, 3.475], ["N", 4.874, 6.242, 3.789], ["Ti", 1.203, 6.237, 3.793], ["N", 2.432, 0.021, 4.108], ["Ti", 6.096, 0.025, 4.113], ["N", 7.313, 1.716, 4.442], ["Ti", 3.657, 1.72, 4.437], ["N", 4.874, 3.411, 4.77], ["Ti", 1.204, 3.408, 4.754], ["N", 2.429, 5.109, 5.091], ["Ti", 6.095, 5.106, 5.093], ["N", 7.32, 6.806, 5.417], ["Ti", 3.651, 6.813, 5.424], ["N", 4.865, 0.592, 5.751], ["Ti", 1.217, 0.586, 5.733], ["N", 2.423, 2.284, 6.086], ["Ti", 6.093, 2.279, 6.084], ["Ti", 3.645, 3.978, 6.392], ["N", 7.312, 3.975, 6.399], ["N", 4.879, 5.669, 6.728], ["Ti", 1.203, 5.665, 6.732], ["Ti", 6.099, 7.381, 7.024], ["N", 2.445, 7.368, 7.03], ["N", 7.302, 1.163, 7.386], ["Ti", 3.657, 1.163, 7.403], ["Ti", 1.183, 2.855, 7.723], ["N", 4.861, 2.85, 7.732], ["N", 2.421, 4.538, 8.032], ["Ti", 6.083, 4.514, 8.051], ["N", 0.006, 6.225, 8.326], ["Ti", 3.653, 6.231, 8.351], ["Ti", 1.244, 0.05, 8.613], ["N", 4.869, 0.04, 8.67], ["N", 2.412, 1.733, 9.052], ["Ti", 6.084, 1.725, 9.12], ["Ti", 3.602, 3.407, 9.354], ["N", 7.283, 3.404, 9.386], ["N", 4.876, 5.075, 9.663], ["Ti", 1.188, 5.054, 9.706], ["Ti", 6.131, 6.853, 9.9], ["N", 2.448, 6.814, 9.916], ["N", 0.003, 0.598, 10.248], ["Ti", 3.739, 0.617, 10.442], ["Ti", 1.166, 2.261, 10.714], ["N", 4.818, 2.315, 10.763], ["Ti", 6.014, 3.941, 11.032], ["N", 2.386, 3.957, 11.056], ["N", 7.309, 5.679, 11.224], ["Ti", 3.611, 5.708, 11.259], ["N", 4.886, 7.31, 11.38], ["Ti", 1.265, 7.468, 11.384], ["N", 2.388, 1.185, 11.956], ["Ti", 3.536, 2.907, 12.339], ["Ti", 6.02, 6.316, 12.652], ["N", 4.843, 4.648, 12.665], ["N", 2.369, 6.31, 12.682], ["Ti", 1.12, 4.589, 12.7], ["N", 7.278, 2.844, 12.819], ["Ti", 6.191, 1.188, 13.466], ["N", 4.926, 7.368, 13.952], ["Ti", 1.229, 7.263, 13.988], ["Ti", 3.618, 5.658, 14.103], ["N", 0.004, 5.654, 14.147], ["N", 2.431, 3.903, 14.243], ["Ti", 6.061, 3.931, 14.3], ["N", 4.868, 2.22, 14.584], ["Ti", 1.188, 2.343, 14.665], ["N", 0.0, 0.597, 15.033], ["Ti", 3.791, 0.535, 15.107], ["N", 2.477, 6.771, 15.456], ["Ti", 6.135, 6.752, 15.461], ["N", 4.892, 5.053, 15.701], ["Ti", 1.223, 5.057, 15.735], ["Ti", 3.68, 3.335, 15.931], ["N", 0.007, 3.369, 15.977], ["N", 2.447, 1.7, 16.319], ["Ti", 6.151, 1.691, 16.342], ["Ti", 1.231, 0.022, 16.687], ["N", 4.891, -0.006, 16.713], ["Ti", 3.652, 6.192, 17.015], ["N", 0.027, 6.192, 17.051], ["N", 2.467, 4.485, 17.322], ["Ti", 6.114, 4.477, 17.321], ["N", 4.887, 2.811, 17.634], ["Ti", 1.245, 2.806, 17.634], ["N", 0.007, 1.127, 17.991], ["Ti", 3.671, 1.143, 17.987], ["Ti", 6.116, 7.331, 18.33], ["N", 2.455, 7.338, 18.321], ["N", 4.906, 5.627, 18.643], ["Ti", 1.219, 5.635, 18.653], ["N", 0.011, 3.939, 18.965], ["Ti", 3.673, 3.942, 18.963], ["N", 2.448, 2.254, 19.289], ["Ti", 6.118, 2.26, 19.293], ["N", 4.892, 0.554, 19.617], ["Ti", 1.238, 0.555, 19.626], ["N", 0.006, 6.773, 19.951], ["Ti", 3.678, 6.765, 19.97], ["N", 2.454, 5.075, 20.277], ["Ti", 6.117, 5.069, 20.3], ["N", 4.896, 3.378, 20.601], ["Ti", 1.241, 3.381, 20.605], ["N", 0.009, 1.683, 20.926], ["Ti", 3.679, 1.687, 20.927], ["N", 2.454, 7.905, 21.252], ["Ti", 6.112, 7.9, 21.25], ["N", 4.899, 6.204, 21.585], ["Ti", 1.229, 6.207, 21.567]], "upper_crystal": {"fills_the_heights_above_A": 21.739, "vectors_A": [[7.3304, 0.0, 0.0], [0.0, 7.9177, 0.0], [2.4434, -1.6966, 0.3265]], "atoms_A": [["Ti", 3.678, 3.941, 18.964], ["N", 2.456, 2.81, 22.229]]}}, "notes_on_the_results": {"doubts": ["In the transmission's longer slab r²SCAN leaves a force of 0.21 eV/Å on a relaxed atom."]}, "run_times": ["r²SCAN relaxation between two leads, in our DFT code (194 atoms): 259 s on 32 vCPUs (AMD EPYC).", "r²SCAN transmission in our DFT code (294 atoms): 248 s on one H100.", "PBEsol transmission in our DFT code (294 atoms): 201 s on one H100.", "LAK transmission in our DFT code (294 atoms): 276 s on one H100."]}